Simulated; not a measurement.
{"formula": "Cs4RuO5", "space_group": "C2", "property": "magnetic ground state among collinear orders", "method": {"name": "r²SCAN", "program": "dft", "known_error": "On insulators without a U in our tests, it told rightly whether a magnet has a net moment or is an antiferromagnet in 124 of 135, missed measured ordered moments by 0.4 μB on average, and gave an order to 9 of 22 that really have none. Its competing phases and elements may have used any of our builds. Put on one zero, their energies agreed within 0.13 meV per atom in nine of ten, but about one magnetic run in fifty ended in another state."}, "notes": ["The moments are spins alone, and a site's is that within a sphere whose radius is about 0.4 of its atom's shortest bond. That holds only a third to three quarters of a 4d or 5d ion's spin.", "A label such as O1 counts that element's sites, in the structure's order."], "caution": "Some of these results are doubtful; see the notes after them.", "structure": {"cell": {"a": 11.807, "b": 6.276, "c": 8.13, "beta": 128.82}, "sites": [["Cs", "4c", 0.1167, 0, 0.8318], ["Cs", "4c", 0.1939, 0.5409, 0.5923], ["Ru", "2a", 0, 0.5038, 0], ["O", "2a", 0, 0.2175, 0], ["O", "4c", 0.0702, 0.5021, 0.8361], ["O", "4c", 0.1624, 0.6446, 0.2121]], "relaxed_in": "r²SCAN", "starting_structure": "a calculated one from the Alexandria database"}, "values": {"magnetic_order": "antiferromagnetic", "kind_of_order_is_decided_in_this_method": true, "net_moment_μB_per_formula_unit": 0.0, "site_moments_μB": {"Ru": [0.87, -0.87], "O1": [0.06, -0.06], "O3": [0.05, -0.05], "O2": [0.21, -0.21]}, "list_of_orders": [{"order": "the ground state's order (spins opposed in all of the Ru–Ru pairs at 6.28 Å, half at 6.69 Å and half at 7.11 Å)", "energy_meV_per_magnetic_atom": -2.4}, {"order": "spins opposed in none of the Ru–Ru pairs at 6.28 Å, all at 6.69 Å and none at 7.11 Å", "energy_meV_per_magnetic_atom": -0.7}, {"order": "spins opposed in none of the Ru–Ru pairs at 6.28 Å, all at 6.69 Å and all at 7.11 Å", "energy_meV_per_magnetic_atom": -0.3}, {"order": "parallel spins", "energy_meV_per_magnetic_atom": 0}]}, "ground_state": {"method": "r²SCAN", "program": "dft", "energy_above_hull_meV_per_atom": 0}, "notes_on_the_results": {"notes": ["By their coarse meshes of k-points, the list's energies can be several meV off.", "The crystal's relaxation began in space group I4 with 10 atoms in the primitive cell, and didn't keep that symmetry.", "Learned potentials relaxed some other structures of this formula and put them higher, and DFT didn't calculate them, so one may still be lower.", "Spins are opposed in all of the Ru–Ru pairs at 6.28 Å and in half at 6.69 Å. The spins form alternating (110) layers, 5.2 Å apart.", "This is the lowest state found from 16 collinear starts. The list's distances and energies, per Ru, are from rougher runs with fewer k-points, on one structure close to the final one. With the two compared states relaxed and with the full k-points, this state lies 2.4 meV per Ru below parallel spins. The list leaves out further states.", "Parallel spins gain 622 meV per Ru on leaving the crystal's symmetry, under which the electrons share a degenerate level's orbitals equally. That comes from filling some of those orbitals rather than others, together with the distortion, and mostly from the filling if the atoms hardly move. The comparison of the orders allows for it.", "Without a U, the gap in r²SCAN of a compound with moments on an open d shell can be several times too narrow.", "The ground state leaves out spin–orbit coupling, which is strong on Ru, and can change or remove the moments, and with them the order and any gap."]}}